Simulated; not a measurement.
{"formula": "BaMo3O10", "space_group": "P2_1/c", "property": "spontaneous polarisation and its reversal", "method": {"name": "the symmetry of the structure as r²SCAN relaxed it, within 0.03 Å", "program": "dft", "known_error": "A shallow polar well can be lost in this method, as that of SbSI, a real ferroelectric, was in our tests."}, "notes": ["The remaining notes are on the crystal's structure and ground state.", "The gap in r²SCAN is typically 20 to 30% too narrow, by our tests."], "structure": {"cell": {"a": 7.063, "b": 7.572, "c": 15.136, "beta": 106.34}, "sites": [["Ba", "4e", 0.1778, 0.1276, 0.3165], ["Mo", "4e", 0.2817, 0.1371, 0.6002], ["Mo", "4e", 0.3296, 0.6475, 0.6348], ["Mo", "4e", 0.3479, 0.6276, 0.4148], ["O", "4e", 0.1068, 0.1468, 0.6608], ["O", "4e", 0.111, 0.6113, 0.6617], ["O", "4e", 0.1464, 0.1297, 0.4877], ["O", "4e", 0.189, 0.6153, 0.3066], ["O", "4e", 0.1961, 0.636, 0.4909], ["O", "4e", 0.3439, 0.6127, 0.1195], ["O", "4e", 0.3662, 0.1205, 0.1149], ["O", "4e", 0.4318, 0.1128, 0.929], ["O", "4e", 0.4332, 0.6394, 0.9157], ["O", "4e", 0.4953, 0.135, 0.7577]], "relaxed_in": "r²SCAN", "starting_structure": "a calculated one from the Materials Project"}, "values": {"spontaneous_polarisation_μC_per_cm2": 0}, "ground_state": {"method": "r²SCAN", "program": "dft", "energy_above_hull_meV_per_atom": 6, "magnetic_order": "none"}, "notes_on_the_results": {"notes": ["The polar starting structure relaxes into one that isn't polar, and so has nothing to reverse.", "The remaining notes are on the crystal's structure and ground state.", "The crystal's relaxation began in space group P2_1 with 56 atoms in the primitive cell, and ended within 0.03 Å of the higher symmetry of space group P2_1/c."]}}